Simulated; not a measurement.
{"material": "monolayer α-In₂Se₃ (octahedral In down) on Ti(0001)", "family": "contacts to monolayer semiconductors", "design": {"channel": "octa-down-In2Se3", "contact": "Ti", "face": null}, "system": "monolayer α-In₂Se₃ (octahedral In down) on Ti(0001)", "channel": "α-In₂Se₃ (octahedral In down)", "contact": "Ti", "contact_structure": "hcp", "contact_face": "(0001)", "method": "One unstrained sheet on a slab of the contact, relaxed in r²SCAN+rVV10 by our DFT code, with 0.1 eV of Gaussian smearing, from a structure that the learned potential PET-MAD had chosen and relaxed. The free sheet's HSE06 band edges, with spin–orbit shifts from r²SCAN in VASP, are placed by the electrostatic potential at the sheet's innermost atoms. The values are the cells' weighted mean.", "check_against_measurements": {"summary": "Against published spectra of 18 monolayers on clean conductors (such as those of Bruix et al.), hole barriers were 0.20 eV off (root mean square, and 0.64 at worst), and the change from one channel to another 0.13 eV off, while three monolayer transistors' electron barriers (Xing et al. and Liu et al.) were 0.16 to 0.63 eV under the calculated ones. The change from one contact to another is much less sure: in those spectra it was 0.23 eV off, no better than predicting no change (0.20), and in devices, mostly of thicker flakes that were calculated as one sheet, it was 0.34 eV off against 0.42, a gain that rests on one laboratory's series, with only 5 of 14 large calculated changes measured at half their size or more. One more measured contact gave no result, as its relaxation didn't settle. A later comparison, with one spectrum each of MoSSe, WSSe, PtTe₂, phosphorene, arsenene and PbI₂ (such as that of Sakano et al.), was worse: their hole barriers were 0.38 eV off (0.73 for phosphorene), and a change of channel 0.41 eV, against 0.73 for predicting none. Beyond those, only the dichalcogenides of Mo and W, PtSe₂, InSe and GaSe were compared. The other properties, the metallic compounds and most of the other contacts weren't.", "properties": {"electron barrier": {"bar": "missed, with an error of 0.23 eV in a change of contact in spectra, against 0.20 for predicting no change, though it met the bar in devices and, over all the spectra, for a change of channel", "least_change_taken_as_resolved": "0.45 eV"}, "hole barrier": {"bar": "missed, with an error of 0.23 eV in a change of contact in spectra, against 0.20 for predicting no change, though it met the bar in devices and, over all the spectra, for a change of channel", "least_change_taken_as_resolved": "0.45 eV"}}, "failed": {"a barrier's change between two contacts, against spectra": "an error in a change of 0.23 eV, against a bar of 0.40 and 0.20 for predicting no change, though it beat that against devices"}}, "limits": "This is an ideal, clean and static contact to an undoped sheet, unlike a metal that is evaporated straight onto one. The free sheet's edges are moved rigidly, which leaves out the contact's screening of the gap and the mixing of their states. Barriers read from transistors can be far lower. Only pure Fe, Co and Ni have spin, and no charge density wave is looked for, though a contact's free top layer can relax into one. The sheet can shift one thin slab's work function by up to about 0.3 eV.", "notes": ["its edges are moved with the potential at its middle, so once carriers enter a band that lies on one side, the barriers can be off by about 0.3 eV"], "caution": "Some of these results are doubtful; see the notes after them.", "definitions": "The electron barrier is the sheet's conduction edge less the Fermi level, and the hole barrier the Fermi level less its valence edge. The spacing is between the two facing planes of atoms. The work of separation parts the two without letting either relax.", "free_sheet": {"structure": "α", "lattice_A": [4.028, 4.028], "ionisation_energy_eV": 6.893, "electron_affinity_eV": 5.355}, "values": {"electron_barrier_eV": 0.597, "hole_barrier_eV": 0.941, "work_function_of_slab_underside_eV": 4.581, "vacuum_level_change_on_adding_sheet_eV": 0.199, "rigid_work_of_separation_J_per_m2": 6.187, "spacing_between_outer_planes_A": 1.863}, "cells": [{"contact_thickness": "4 planes", "contact_strains": [0.0095, 0.0095], "area_A2": 98.35, "weight": 0.5, "values": {"electron_barrier_eV": 0.597, "hole_barrier_eV": 0.941, "work_function_of_slab_underside_eV": 4.573, "vacuum_level_change_on_adding_sheet_eV": 0.207, "rigid_work_of_separation_J_per_m2": 6.167, "spacing_between_outer_planes_A": 1.862}, "largest_force_eV_per_A": 0.038, "structure_from_learned_potential": {"cell_A": [[-2.014, 10.465, 0.0], [-8.056, -6.976, 0.0], [0.0, 0.0, 30.962]], "symbols": ["Se", "In", "Se", "In", "Se", "Se", "In", "Se", "In", "Se", "Se", "In", "Se", "In", "Se", "Se", "In", "Se", "In", "Se", "Se", "In", "Se", "In", "Se", "Se", "In", "Se", "In", "Se", "Se", "In", "Se", "In", "Se", "Ti", "Ti", "Ti", "Ti", "Ti", "Ti", "Ti", "Ti", "Ti", "Ti", "Ti", "Ti", "Ti", "Ti", "Ti", "Ti", "Ti", "Ti", "Ti", "Ti", "Ti", "Ti", "Ti", "Ti", "Ti", "Ti", "Ti", "Ti", "Ti", "Ti", "Ti", "Ti", "Ti", "Ti", "Ti", "Ti", "Ti", "Ti", "Ti", "Ti", "Ti", "Ti", "Ti", "Ti", "Ti", "Ti", "Ti", "Ti", "Ti", "Ti", "Ti", "Ti"], "positions_A": [[-7.092, -3.922, 23.849], [-7.028, -1.573, 22.66], [-6.998, -1.605, 20.128], [-5.072, -2.883, 18.456], [-7.417, -3.861, 15.649], [-9.03, -0.408, 23.913], [-9.008, 1.92, 22.68], [-9.012, 1.899, 20.147], [-7.036, 0.711, 18.486], [-8.968, -0.563, 15.662], [-4.961, -0.418, 23.795], [-5.039, 1.939, 22.614], [-5.015, 1.932, 20.082], [-3.112, 0.808, 18.306], [-5.092, -0.794, 15.688], [-7.004, 3.064, 23.962], [-7.023, 5.393, 22.73], [-7.023, 5.36, 20.2], [-5.018, 4.297, 18.487], [-6.112, 2.577, 15.67], [-1.03, -0.377, 23.729], [-0.972, 1.927, 22.443], [-0.973, 1.874, 19.904], [1.166, 0.673, 18.425], [-1.311, -0.441, 15.72], [-2.958, 3.058, 23.777], [-2.985, 5.427, 22.644], [-2.978, 5.422, 20.112], [-0.968, 4.307, 18.423], [-2.782, 3.432, 15.685], [-4.991, 6.64, 23.842], [-5.018, 8.889, 22.45], [-5.018, 8.893, 19.912], [-2.889, 7.718, 18.42], [-4.878, 6.786, 15.683], [0.038, 0.114, 13.757], [-1.197, 2.69, 13.896], [-3.076, 0.14, 13.969], [-4.479, -2.33, 13.886], [-6.235, -4.593, 13.687], [-2.494, 5.34, 13.957], [-4.265, 2.826, 13.839], [-5.929, 0.622, 13.869], [-7.515, -1.858, 13.97], [-3.702, 8.139, 13.924], [-5.423, 5.427, 13.755], [-7.231, 3.258, 13.678], [-8.855, 0.931, 13.748], [-1.549, -0.716, 11.574], [-2.788, 1.968, 11.574], [-4.493, -0.447, 11.574], [-6.197, -2.862, 11.574], [-7.901, -5.277, 11.574], [-4.028, 4.651, 11.574], [-5.732, 2.236, 11.574], [-7.436, -0.179, 11.574], [-1.084, 4.383, 11.574], [-5.267, 7.334, 11.574], [-6.971, 4.919, 11.574], [-8.675, 2.504, 11.574], [-2.324, 7.066, 11.574], [0.0, 0.0, 9.165], [-1.239, 2.683, 9.165], [-2.943, 0.268, 9.165], [-4.648, -2.147, 9.165], [-6.352, -4.562, 9.165], [-2.479, 5.366, 9.165], [-4.183, 2.952, 9.165], [-5.887, 0.537, 9.165], [-7.591, -1.878, 9.165], [-3.718, 8.05, 9.165], [-5.422, 5.635, 9.165], [-7.126, 3.22, 9.165], [-8.83, 0.805, 9.165], [-1.549, -0.716, 7.0], [-2.788, 1.968, 7.0], [-4.493, -0.447, 7.0], [-6.197, -2.862, 7.0], [-7.901, -5.277, 7.0], [-4.028, 4.651, 7.0], [-5.732, 2.236, 7.0], [-7.436, -0.179, 7.0], [-1.084, 4.383, 7.0], [-5.267, 7.334, 7.0], [-6.971, 4.919, 7.0], [-8.675, 2.504, 7.0], [-2.324, 7.066, 7.0]]}, "structure_after_dft": {"cell_A": [[-2.014, 10.465, 0.0], [-8.056, -6.976, 0.0], [0.0, 0.0, 30.962]], "symbols": ["Se", "In", "Se", "In", "Se", "Se", "In", "Se", "In", "Se", "Se", "In", "Se", "In", "Se", "Se", "In", "Se", "In", "Se", "Se", "In", "Se", "In", "Se", "Se", "In", "Se", "In", "Se", "Se", "In", "Se", "In", "Se", "Ti", "Ti", "Ti", "Ti", "Ti", "Ti", "Ti", "Ti", "Ti", "Ti", "Ti", "Ti", "Ti", "Ti", "Ti", "Ti", "Ti", "Ti", "Ti", "Ti", "Ti", "Ti", "Ti", "Ti", "Ti", "Ti", "Ti", "Ti", "Ti", "Ti", "Ti", "Ti", "Ti", "Ti", "Ti", "Ti", "Ti", "Ti", "Ti", "Ti", "Ti", "Ti", "Ti", "Ti", "Ti", "Ti", "Ti", "Ti", "Ti", "Ti", "Ti", "Ti"], "positions_A": [[-7.097, -3.935, 23.864], [-7.04, -1.588, 22.669], [-7.02, -1.59, 20.144], [-5.109, -2.879, 18.473], [-7.433, -3.781, 15.624], [-9.043, -0.422, 23.923], [-9.018, 1.911, 22.703], [-9.026, 1.908, 20.184], [-7.07, 0.722, 18.501], [-8.972, -0.574, 15.625], [-4.972, -0.428, 23.796], [-5.038, 1.923, 22.609], [-5.044, 1.947, 20.085], [-3.105, 0.819, 18.365], [-5.038, -0.73, 15.639], [-7.001, 3.048, 23.966], [-7.031, 5.379, 22.742], [-7.034, 5.373, 20.227], [-5.044, 4.323, 18.503], [-6.092, 2.54, 15.676], [-1.042, -0.391, 23.752], [-0.974, 1.908, 22.461], [-0.955, 1.875, 19.926], [1.189, 0.659, 18.425], [-1.26, -0.51, 15.665], [-2.965, 3.043, 23.78], [-2.994, 5.412, 22.648], [-2.993, 5.416, 20.124], [-0.978, 4.306, 18.475], [-2.787, 3.473, 15.646], [-5.0, 6.627, 23.846], [-5.024, 8.879, 22.46], [-5.038, 8.89, 19.927], [-2.891, 7.728, 18.457], [-4.984, 6.844, 15.656], [0.048, 0.113, 13.718], [-1.198, 2.721, 13.829], [-3.028, 0.17, 13.872], [-4.515, -2.27, 13.8], [-6.259, -4.614, 13.703], [-2.468, 5.335, 13.864], [-4.276, 2.868, 13.798], [-5.931, 0.62, 13.784], [-7.538, -1.84, 13.877], [-3.739, 8.115, 13.836], [-5.398, 5.503, 13.702], [-7.197, 3.254, 13.692], [-8.86, 0.927, 13.73], [-1.549, -0.716, 11.566], [-2.788, 1.968, 11.566], [-4.493, -0.447, 11.566], [-6.197, -2.862, 11.566], [-7.901, -5.277, 11.566], [-4.028, 4.651, 11.566], [-5.732, 2.236, 11.566], [-7.436, -0.179, 11.566], [-1.084, 4.383, 11.566], [-5.267, 7.334, 11.566], [-6.971, 4.919, 11.566], [-8.675, 2.504, 11.566], [-2.324, 7.066, 11.566], [0.0, 0.0, 9.165], [-1.239, 2.683, 9.165], [-2.943, 0.268, 9.165], [-4.648, -2.147, 9.165], [-6.352, -4.562, 9.165], [-2.479, 5.366, 9.165], [-4.183, 2.952, 9.165], [-5.887, 0.537, 9.165], [-7.591, -1.878, 9.165], [-3.718, 8.05, 9.165], [-5.422, 5.635, 9.165], [-7.126, 3.22, 9.165], [-8.83, 0.805, 9.165], [-1.549, -0.716, 7.03], [-2.788, 1.968, 7.03], [-4.493, -0.447, 7.03], [-6.197, -2.862, 7.03], [-7.901, -5.277, 7.03], [-4.028, 4.651, 7.03], [-5.732, 2.236, 7.03], [-7.436, -0.179, 7.03], [-1.084, 4.383, 7.03], [-5.267, 7.334, 7.03], [-6.971, 4.919, 7.03], [-8.675, 2.504, 7.03], [-2.324, 7.066, 7.03]]}}, {"contact_thickness": "5 planes", "contact_strains": [0.0095, 0.0095], "area_A2": 98.35, "weight": 0.5, "values": {"electron_barrier_eV": 0.597, "hole_barrier_eV": 0.941, "work_function_of_slab_underside_eV": 4.59, "vacuum_level_change_on_adding_sheet_eV": 0.191, "rigid_work_of_separation_J_per_m2": 6.206, "spacing_between_outer_planes_A": 1.864}, "largest_force_eV_per_A": 0.026, "structure_from_learned_potential": {"cell_A": [[-2.014, 10.465, 0.0], [-8.056, -6.976, 0.0], [0.0, 0.0, 33.267]], "symbols": ["Se", "In", "Se", "In", "Se", "Se", "In", "Se", "In", "Se", "Se", "In", "Se", "In", "Se", "Se", "In", "Se", "In", "Se", "Se", "In", "Se", "In", "Se", "Se", "In", "Se", "In", "Se", "Se", "In", "Se", "In", "Se", "Ti", "Ti", "Ti", "Ti", "Ti", "Ti", "Ti", "Ti", "Ti", "Ti", "Ti", "Ti", "Ti", "Ti", "Ti", "Ti", "Ti", "Ti", "Ti", "Ti", "Ti", "Ti", "Ti", "Ti", "Ti", "Ti", "Ti", "Ti", "Ti", "Ti", "Ti", "Ti", "Ti", "Ti", "Ti", "Ti", "Ti", "Ti", "Ti", "Ti", "Ti", "Ti", "Ti", "Ti", "Ti", "Ti", "Ti", "Ti", "Ti", "Ti", "Ti", "Ti", "Ti", "Ti", "Ti", "Ti", "Ti", "Ti", "Ti", "Ti", "Ti", "Ti", "Ti", "Ti", "Ti"], "positions_A": [[-9.574, 1.418, 26.168], [-9.51, 3.766, 24.978], [-9.475, 3.746, 22.446], [-7.556, 2.462, 20.765], [-9.897, 1.498, 17.971], [-11.519, 4.94, 26.206], [-11.488, 7.259, 24.954], [-11.498, 7.253, 22.419], [-9.504, 6.051, 20.793], [-11.446, 4.803, 17.994], [-7.439, 4.919, 26.109], [-7.523, 7.277, 24.933], [-7.498, 7.282, 22.4], [-5.595, 6.166, 20.62], [-7.571, 4.555, 18.016], [-9.499, 8.398, 26.266], [-9.506, 10.732, 25.047], [-9.503, 10.711, 22.517], [-7.508, 9.641, 20.798], [-8.607, 7.915, 17.99], [-3.507, 4.956, 26.021], [-3.457, 7.271, 24.762], [-3.456, 7.223, 22.224], [-1.312, 6.049, 20.729], [-3.775, 4.913, 18.055], [-5.444, 8.406, 26.088], [-5.47, 10.767, 24.936], [-5.46, 10.778, 22.404], [-3.439, 9.651, 20.745], [-5.265, 8.79, 18.014], [-7.469, 11.982, 26.142], [-7.504, 14.23, 24.748], [-7.501, 14.243, 22.212], [-5.382, 13.071, 20.699], [-7.338, 12.141, 18.002], [0.077, 0.019, 16.303], [-1.262, 2.809, 16.078], [-2.962, 0.242, 16.292], [-4.734, -2.279, 16.167], [-6.388, -4.487, 16.196], [-2.439, 5.486, 16.086], [-4.162, 3.044, 16.249], [-5.89, 0.324, 16.076], [-7.696, -1.841, 15.998], [-3.676, 8.061, 16.223], [-5.552, 5.501, 16.312], [-6.951, 3.026, 16.213], [-8.713, 0.771, 16.009], [-1.549, -0.716, 13.889], [-2.788, 1.968, 13.889], [-4.493, -0.447, 13.889], [-6.197, -2.862, 13.889], [-7.901, -5.277, 13.889], [-4.028, 4.651, 13.889], [-5.732, 2.236, 13.889], [-7.436, -0.179, 13.889], [-1.084, 4.383, 13.889], [-5.267, 7.334, 13.889], [-6.971, 4.919, 13.889], [-8.675, 2.504, 13.889], [-2.324, 7.066, 13.889], [0.0, 0.0, 11.547], [-1.239, 2.683, 11.547], [-2.943, 0.268, 11.547], [-4.648, -2.147, 11.547], [-6.352, -4.562, 11.547], [-2.479, 5.366, 11.547], [-4.183, 2.952, 11.547], [-5.887, 0.537, 11.547], [-7.591, -1.878, 11.547], [-3.718, 8.05, 11.547], [-5.422, 5.635, 11.547], [-7.126, 3.22, 11.547], [-8.83, 0.805, 11.547], [-1.549, -0.716, 9.169], [-2.788, 1.968, 9.169], [-4.493, -0.447, 9.169], [-6.197, -2.862, 9.169], [-7.901, -5.277, 9.169], [-4.028, 4.651, 9.169], [-5.732, 2.236, 9.169], [-7.436, -0.179, 9.169], [-1.084, 4.383, 9.169], [-5.267, 7.334, 9.169], [-6.971, 4.919, 9.169], [-8.675, 2.504, 9.169], [-2.324, 7.066, 9.169], [0.0, 0.0, 7.0], [-1.239, 2.683, 7.0], [-2.943, 0.268, 7.0], [-4.648, -2.147, 7.0], [-6.352, -4.562, 7.0], [-2.479, 5.366, 7.0], [-4.183, 2.952, 7.0], [-5.887, 0.537, 7.0], [-7.591, -1.878, 7.0], [-3.718, 8.05, 7.0], [-5.422, 5.635, 7.0], [-7.126, 3.22, 7.0], [-8.83, 0.805, 7.0]]}, "structure_after_dft": {"cell_A": [[-2.014, 10.465, 0.0], [-8.056, -6.976, 0.0], [0.0, 0.0, 33.267]], "symbols": ["Se", "In", "Se", "In", "Se", "Se", "In", "Se", "In", "Se", "Se", "In", "Se", "In", "Se", "Se", "In", "Se", "In", "Se", "Se", "In", "Se", "In", "Se", "Se", "In", "Se", "In", "Se", "Se", "In", "Se", "In", "Se", "Ti", "Ti", "Ti", "Ti", "Ti", "Ti", "Ti", "Ti", "Ti", "Ti", "Ti", "Ti", "Ti", "Ti", "Ti", "Ti", "Ti", "Ti", "Ti", "Ti", "Ti", "Ti", "Ti", "Ti", "Ti", "Ti", "Ti", "Ti", "Ti", "Ti", "Ti", "Ti", "Ti", "Ti", "Ti", "Ti", "Ti", "Ti", "Ti", "Ti", "Ti", "Ti", "Ti", "Ti", "Ti", "Ti", "Ti", "Ti", "Ti", "Ti", "Ti", "Ti", "Ti", "Ti", "Ti", "Ti", "Ti", "Ti", "Ti", "Ti", "Ti", "Ti", "Ti", "Ti", "Ti"], "positions_A": [[-9.586, 1.414, 26.155], [-9.527, 3.759, 24.957], [-9.51, 3.761, 22.432], [-7.597, 2.466, 20.766], [-9.929, 1.547, 17.937], [-11.527, 4.923, 26.219], [-11.504, 7.258, 25.004], [-11.517, 7.257, 22.486], [-9.562, 6.08, 20.796], [-11.449, 4.78, 17.936], [-7.46, 4.918, 26.089], [-7.524, 7.27, 24.905], [-7.532, 7.297, 22.381], [-5.599, 6.162, 20.656], [-7.571, 4.603, 17.935], [-9.485, 8.394, 26.267], [-9.516, 10.726, 25.044], [-9.523, 10.723, 22.53], [-7.537, 9.675, 20.801], [-8.582, 7.889, 17.975], [-3.53, 4.959, 26.048], [-3.46, 7.254, 24.75], [-3.444, 7.22, 22.215], [-1.292, 6.004, 20.724], [-3.74, 4.833, 17.967], [-5.449, 8.388, 26.074], [-5.48, 10.759, 24.946], [-5.482, 10.764, 22.422], [-3.472, 9.654, 20.772], [-5.276, 8.842, 17.954], [-7.484, 11.976, 26.145], [-7.509, 14.225, 24.756], [-7.527, 14.237, 22.222], [-5.378, 13.076, 20.755], [-7.483, 12.212, 17.961], [0.071, 0.036, 16.202], [-1.269, 2.799, 16.042], [-2.929, 0.236, 16.174], [-4.744, -2.225, 16.099], [-6.392, -4.477, 16.078], [-2.442, 5.481, 16.02], [-4.202, 3.008, 16.136], [-5.855, 0.409, 16.002], [-7.652, -1.848, 15.986], [-3.682, 8.091, 16.14], [-5.504, 5.535, 16.166], [-6.988, 3.092, 16.096], [-8.738, 0.761, 16.007], [-1.549, -0.716, 13.852], [-2.788, 1.968, 13.852], [-4.493, -0.447, 13.852], [-6.197, -2.862, 13.852], [-7.901, -5.277, 13.852], [-4.028, 4.651, 13.852], [-5.732, 2.236, 13.852], [-7.436, -0.179, 13.852], [-1.084, 4.383, 13.852], [-5.267, 7.334, 13.852], [-6.971, 4.919, 13.852], [-8.675, 2.504, 13.852], [-2.324, 7.066, 13.852], [0.0, 0.0, 11.552], [-1.239, 2.683, 11.552], [-2.943, 0.268, 11.552], [-4.648, -2.147, 11.552], [-6.352, -4.562, 11.552], [-2.479, 5.366, 11.552], [-4.183, 2.952, 11.552], [-5.887, 0.537, 11.552], [-7.591, -1.878, 11.552], [-3.718, 8.05, 11.552], [-5.422, 5.635, 11.552], [-7.126, 3.22, 11.552], [-8.83, 0.805, 11.552], [-1.549, -0.716, 9.191], [-2.788, 1.968, 9.191], [-4.493, -0.447, 9.191], [-6.197, -2.862, 9.191], [-7.901, -5.277, 9.191], [-4.028, 4.651, 9.191], [-5.732, 2.236, 9.191], [-7.436, -0.179, 9.191], [-1.084, 4.383, 9.191], [-5.267, 7.334, 9.191], [-6.971, 4.919, 9.191], [-8.675, 2.504, 9.191], [-2.324, 7.066, 9.191], [0.0, 0.0, 7.053], [-1.239, 2.683, 7.053], [-2.943, 0.268, 7.053], [-4.648, -2.147, 7.053], [-6.352, -4.562, 7.053], [-2.479, 5.366, 7.053], [-4.183, 2.952, 7.053], [-5.887, 0.537, 7.053], [-7.591, -1.878, 7.053], [-3.718, 8.05, 7.053], [-5.422, 5.635, 7.053], [-7.126, 3.22, 7.053], [-8.83, 0.805, 7.053]]}}], "notes_on_the_results": {"notes": ["the sheet is polar, so its ionisation energy and affinity are those of the side that faces the contact; on the free sheet's far side the vacuum level differs from that side's by −1.36 eV, in r²SCAN", "a bond in the sheet has changed by over 10%, so the barriers only say where the free sheet's edges would lie"]}, "run_times": ["starting structure from the learned potential PET-MAD, 2 runs (87 to 100 atoms): 75 to 101 s each on 16 vCPUs (AMD EPYC, Intel Xeon).", "r²SCAN+rVV10 relaxation in our DFT code (87 atoms): 2,620 s on 16 vCPUs (Intel Xeon).", "r²SCAN+rVV10 single point in our DFT code, 2 runs (87 to 100 atoms): 154 to 205 s each on 60 vCPUs (AMD EPYC).", "r²SCAN+rVV10 single points on the whole and its two parts in our DFT code (87 atoms): 352 s on 16 vCPUs (AMD EPYC).", "r²SCAN+rVV10 relaxation in our DFT code (100 atoms): 476 s on 60 vCPUs (AMD EPYC).", "r²SCAN+rVV10 single points on the whole and its two parts in our DFT code (100 atoms): 691 s on 60 vCPUs (AMD EPYC)."]}